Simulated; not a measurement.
{"formula": "Sc3CuGa5", "space_group": "P-62m", "property": "optical response and colour of a metal", "method": {"name": "r²SCAN", "program": "dft", "known_error": "In our tests on 21 metals, its reflectance near 633 nm missed the measured one by 4 percentage points in the median, but by 19 to 28 in copper, TiN and AuAl₂, and in an earlier test by 38 in VN."}, "notes": ["The spectrum is that of independent particles, without local fields or spin–orbit coupling. The free electrons' damping isn't calculated, but taken as 0.1 eV. The transitions between bands are smeared by 0.1 eV, and their lifetimes, which would smooth peaks and dips, are left out.", "A reflectance is a flat surface's at normal incidence, and the colour is that of its mirror reflection in daylight. They and ε are means over polarisations. The film is free-standing and has that mean ε, and the sunlight is AM1.5G. The sphere is far smaller than the wavelength, and a value for a range is a mean over photon energy.", "The lowest plasmon is taken as the first energy at which ε₁ rises through zero with an ε₂ under 2, or under 5 if that zero is sharp. The strongest peak of energy loss can lie far higher. Over 8 eV ε₁ often grazes zero, so the plasmon can be many eV wide, and another zero could have counted. Its energy hasn't been tested against measurement."], "values": {"unscreened_plasma_energy_of_free_electrons_eV": 3.41, "least_unscreened_plasma_energy_over_polarisations_eV": 2.96, "polarisation_of_plasmon_and_onset": "across c", "lowest_plasmon_eV": 14.74, "interband_onset_eV": null, "reflectance_percent": {"450 nm": 53, "550 nm": 53, "633 nm": 54, "650 nm": 54}, "permittivity_at_633_nm": {"ε1": 3.4, "ε2": 23}, "interband_ε2": {"0.5 eV": 41, "0.75 eV": 34, "1 eV": 26, "1.25 eV": 27, "1.5 eV": 28, "2 eV": 23, "3 eV": 17, "5 eV": 9.7}, "colour_CIELAB": {"L*": 78, "a*": 2, "b*": 0, "C*": 2}, "sunlight_absorbed_by_an_opaque_piece_percent": 45, "daylight_through_a_10_nm_film_percent": 21, "width_of_hyperbolic_range_eV": 0.0, "absorption_of_a_small_sphere_in_water_um2_per_um3": {"400 to 700 nm": 12, "700 to 1350 nm": 4.3}, "mean_interband_ε2_from_800_to_2500_nm": 30}, "structure": {"cell": {"a": 6.627, "c": 4.021}, "sites": [["Sc", "3f", 0.4137, 0, 0], ["Cu", "1a", 0, 0, 0], ["Ga", "2d", "1/3", "2/3", 0.5], ["Ga", "3g", 0.7575, 0, 0.5]], "relaxed_in": "r²SCAN", "starting_structure": "a guess, made by putting other elements into another crystal's structure, and relaxing or resizing it with learned potentials"}, "ground_state": {"method": "r²SCAN", "program": "dft", "energy_above_hull_meV_per_atom": 0, "magnetic_order": "none"}, "notes_on_the_results": {"notes": ["The free electrons' plasma energy is 3.41 eV (3.6 across c and 3.0 along c). The plasmon is given for light polarised across c, where the crystal conducts best. That polarisation's ε₁ first rises through zero at 0.70 eV, but with an ε₂ of 35 that is too damped to count as a plasmon. The lowest zero that is sharp, or has little loss, is the plasmon at 14.74 eV.", "For light polarised across c, the ε₂ of the transitions between bands is already over 1 at 0.3 eV, the lowest energy that is looked at, so no onset is given. A clear window, in which it stays under 1 just above the plasmon, is looked for only where the plasmon lies under 5 eV.", "At 633 nm, depending on the polarisation, it reflects 55% across c and 51% along c, a contrast of 3 points by the unrounded values.", "The absorption of a small sphere of it in water has no strong, clear peak between 0.5 and 5 eV, but rises to 55 μm² per μm³ by 5 eV. The sphere's plasmon needs ε₁ near −3.5 and a small ε₂.", "From 2.70 eV to 4.19 eV, ε₁ is negative for one polarisation and positive for another, and that is the widest of several such stretches. But to count as hyperbolic it has to be larger in size than ε₂ in both, and no such range is 0.05 eV wide. Within that stretch it comes nearest at 3.00 eV, where ε is −5.0 + 19i across c and 4.5 + 14i along c."]}, "run_times": {"this_property": ["r²SCAN single point with independent-particle optics (9 atoms, 539 k-points, 61 empty bands): 57 min on 4 vCPUs (AMD EPYC)."]}}